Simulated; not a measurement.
{"formula": "Ca2NiMnO6", "space_group": "P312", "property": "band gap", "method": {"name": "HSE06, without phonons or spin–orbit coupling", "program": "dft", "known_error": "In our tests on 44 magnetic insulators of 3d metals, HSE06 missed the measured gap, mostly an edge of absorption, by 0.7 eV on average, and was usually too wide."}, "notes": ["The least direct gap is taken within one spin.", "If this gap lies between the filled and the empty d levels of Ni, HSE06 may overstate it, since in pyrite it sets such levels over 1 eV farther apart than GW does (Zhang and Jiang, 2021, Front. Chem. 9, 747972).", "HSE06's band edges were sought on its k-mesh, at points where the ground state's bands lie at or near their edges, and where its own levels pointed to a narrower gap. So a place that symmetry doesn't fix is usually taken from those bands, and is only rough.", "Excitations within a partly filled d shell can absorb light far below this gap.", "Coordinates of k are in the reciprocal axes of the conventional cell.", "The remaining notes are on the crystal's structure and ground state.", "r²SCAN+U can choose the wrong magnetic order, or give one to a crystal that really has none."], "caution": "The crystal's structure or ground state is in some doubt; see the notes after the results.", "structure": {"cell": {"a": 5.423, "c": 4.88}, "sites": [["Ca", "1a", 0, 0, 0], ["Ca", "1d", "1/3", "2/3", 0.5], ["Ni", "1e", "2/3", "1/3", 0], ["Mn", "1f", "2/3", "1/3", 0.5], ["O", "6l", 0.4012, 0.0679, 0.2479]], "relaxed_in": "r²SCAN+U (U = 2.4 eV on Ni and 1.7 eV on Mn)", "starting_structure": "a calculated one from the Alexandria database"}, "values": {"band_gap_eV": 3.11, "gap_type": "between opposite spins", "valence_top_at": "Γ", "conduction_bottom_at": "L", "least_direct_gap_eV": 3.24, "least_direct_gap_at": "near k = (0.65, −0.29, 0.08)", "sizes_of_the_largest_moments_within_atomic_spheres_μB": {"Mn": 2.59}}, "ground_state": {"method": "r²SCAN+U", "program": "dft", "energy_above_hull_meV_per_atom": 23, "band_gap_eV": 1.82, "magnetic_order": "ferromagnetic", "kind_of_order_is_decided_in_this_method": false}, "notes_on_the_results": {"notes": ["The valence top is in the minority spin, and the conduction bottom in the other.", "The remaining notes are on the crystal's structure and ground state.", "The magnetic order is undecided, since the lowest states are too close to rank with confidence.", "The gap depends on the order: in r²SCAN+U and on the same k-points, another state, with opposed spins and no net moment, has a gap that is 0.05 eV wider."]}, "run_times": {"this_property": ["HSE06 single point with band energies (10 atoms, 80 k-points, bands at 5 k-points, spin-polarised): 49 s on 16 vCPUs (AMD EPYC)."]}}